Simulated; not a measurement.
{"material": "amorphous Mg₀.₆Hf₀.₄O₁.₄ on GaN", "family": "amorphous insulators on GaN and silicon carbide", "design": {"channel": "GaN", "host": "Mg", "guest": "Hf", "share": 0.4, "nitrogen": 0}, "what": "one cell of amorphous Mg₀.₆Hf₀.₄O₁.₄", "formula": "Hf19Mg28O66", "method": "Quenched from the melt with the learned potential PET-MAD, which also gave the vibrations, and relaxed with its cell in r²SCAN (our DFT code). The gap with vibrations is from one snapshot, so its difference from the gap at rest is noisy. A gap is at Γ. It passes over one filled level for every 20 anions, and up to as many empty ones that are spread over fewer than ten atoms. The optical permittivity is from r²SCAN in VASP.", "check_against_measurements": {"summary": "Barriers for holes were compared with 18 photoemission values from three groups, mostly of simple oxides on GaN. A change of insulator within one group's values was 0.63 eV off, against 1.03 eV for predicting no change, but among the metal oxides alone it was hardly better than predicting no change. Barriers for electrons failed the same check (1.6 eV off, no better than no change), and oxynitrides, the interface's own dipole and the other properties are unchecked.", "properties": {"barrier for holes": {"bar": "missed, with an error in a change of 0.63 eV, where 0.5 was allowed and predicting no change gives 1.03", "least_change_taken_as_resolved": "0.65 eV"}}, "failed": {"barrier for electrons": "an error in a change of 1.63 eV, against a bar of 0.50 and 1.60 for predicting no change"}}, "known_limit": "Against 12 measured cases on GaN and SiC, ten of this method's conduction edges were within about 0.8 eV, as often high as low. MgO's was about 3 eV too low, and that of an oxide of Al and Ti 1.5 eV too high. So a change in the barrier for electrons between insulators was no better than predicting none.", "caveats": ["By our own rule, a cell is partly crystallised if its cations' strongest Bragg peak is over half a perfect crystal's. Glassy ones have 0.15 to 0.4 of it, and some lie between.", "The hybrid's gaps of these glasses can miss those of real films by about 2 eV either way. Silica's is 9.9 eV against a measured 8.9 (Afanas'ev and Stesmans, 2000), and MgO's barriers on GaN are 2.3 eV for holes and 0.1 for electrons, against a measured 1.2 and 2.8 (Supardan and colleagues, 2019)."], "quench_ps": 14.1, "partly_crystallised": false, "density_g_cm3": 6.059, "optical_permittivity_zz": 3.376, "gap_ev": {"r2scan": 4.19, "hse06": 5.183, "dielectric_dependent_pbe0": 6.355, "dielectric_dependent_pbe0_with_vibrations": 6.266}, "cations": {"Hf": {"anions_around": 6.263, "median_bond_angstrom": 2.103}, "Mg": {"anions_around": 4.571, "median_bond_angstrom": 2.006}}, "largest_force_left_ev_angstrom": 0.047, "structure_from_learned_potential": {"lattice_angstrom": [[11.207, 0.0, 0.0], [0.0, 11.207, 0.0], [0.0, 0.0, 11.207]], "sites_fractional": [["O", 0.7405, 0.2285, 0.7455], ["O", 0.5669, 0.3894, 0.8543], ["O", 0.4968, 0.284, 0.6406], ["O", 0.3835, 0.5323, 0.8721], ["Mg", 0.3903, 0.6848, 0.9419], ["Mg", 0.8256, 0.2784, 0.6021], ["Hf", 0.1253, 0.0415, 0.6837], ["Mg", 0.4208, 0.4345, 0.7391], ["O", 0.9425, 0.0035, 0.1407], ["Mg", 0.5217, 0.6668, 0.5297], ["O", 0.7839, 0.2303, 0.1987], ["Mg", 0.8811, 0.7926, 0.8082], ["Mg", 0.7101, 0.4121, 0.7623], ["O", 0.657, 0.1469, 0.9523], ["O", 0.9569, 0.3892, 0.6273], ["Mg", 0.4439, 0.2359, 0.3045], ["Hf", 0.2618, 0.8235, 0.3698], ["O", 0.7976, 0.7126, 0.9479], ["O", 0.9181, 0.6748, 0.674], ["Hf", 0.2507, 0.2149, 0.881], ["O", 0.8982, 0.4516, 0.3386], ["Hf", 0.7777, 0.0896, 0.0757], ["O", 0.5335, 0.0152, 0.7606], ["Hf", 0.1128, 0.5135, 0.0047], ["O", 0.1851, 0.8707, 0.5246], ["O", 0.2653, 0.0467, 0.8077], ["Hf", 0.5416, 0.3945, 0.4984], ["Mg", 0.0251, 0.4078, 0.4595], ["O", 0.1814, 0.3855, 0.5352], ["O", 0.0384, 0.6413, 0.8891], ["O", 0.5936, 0.7874, 0.2593], ["O", 0.4123, 0.8088, 0.5012], ["O", 0.4981, 0.8104, 0.9825], ["Hf", 0.9614, 0.6308, 0.301], ["O", 0.2167, 0.6478, 0.6152], ["O", 0.9325, 0.8352, 0.4836], ["O", 0.8981, 0.1328, 0.9448], ["O", 0.4473, 0.5643, 0.1099], ["O", 0.4295, 0.2221, 0.9132], ["Mg", 0.8337, 0.0779, 0.791], ["Mg", 0.32, 0.2619, 0.5719], ["Mg", 0.5713, 0.6113, 0.2303], ["O", 0.1811, 0.9114, 0.0362], ["Mg", 0.2928, 0.6032, 0.1812], ["O", 0.0786, 0.4192, 0.8527], ["O", 0.3823, 0.3501, 0.4235], ["O", 0.9499, 0.0802, 0.6564], ["O", 0.3831, 0.9007, 0.2534], ["Mg", 0.4077, 0.9434, 0.8755], ["O", 0.8117, 0.6597, 0.4086], ["Mg", 0.1129, 0.3404, 0.6947], ["Hf", 0.569, 0.1891, 0.7921], ["Mg", 0.9649, 0.2928, 0.9096], ["O", 0.0952, 0.852, 0.7254], ["O", 0.9663, 0.5762, 0.1163], ["O", 0.7969, 0.9854, 0.3304], ["O", 0.6791, 0.8889, 0.4983], ["Mg", 0.8697, 0.8341, 0.0584], ["Hf", 0.0586, 0.7386, 0.5753], ["O", 0.584, 0.5497, 0.4007], ["Mg", 0.5156, 0.1611, 0.0545], ["Mg", 0.5188, 0.9137, 0.4076], ["O", 0.7212, 0.921, 0.0573], ["Hf", 0.8182, 0.5598, 0.0163], ["O", 0.9787, 0.8814, 0.9258], ["O", 0.6975, 0.5158, 0.1389], ["O", 0.2657, 0.3672, 0.0087], ["Mg", 0.7571, 0.501, 0.4296], ["O", 0.1667, 0.98, 0.2943], ["O", 0.1778, 0.4778, 0.1892], ["O", 0.0964, 0.7655, 0.3039], ["Mg", 0.04, 0.0321, 0.998], ["Hf", 0.6821, 0.1299, 0.3452], ["O", 0.8382, 0.4503, 0.8763], ["O", 0.9907, 0.051, 0.4261], ["Hf", 0.8478, 0.9948, 0.5294], ["O", 0.1728, 0.1482, 0.0447], ["O", 0.5189, 0.0894, 0.3946], ["O", 0.2933, 0.1778, 0.2414], ["O", 0.3109, 0.7991, 0.8243], ["Hf", 0.1765, 0.2995, 0.167], ["Hf", 0.5532, 0.8976, 0.1197], ["Mg", 0.781, 0.7311, 0.5725], ["Hf", 0.2729, 0.0158, 0.1475], ["Hf", 0.2659, 0.5319, 0.49], ["Hf", 0.4445, 0.4205, 0.9945], ["O", 0.5007, 0.3111, 0.1396], ["O", 0.8819, 0.78, 0.2252], ["O", 0.0183, 0.342, 0.0749], ["Mg", 0.6586, 0.3567, 0.193], ["Hf", 0.1421, 0.7914, 0.9042], ["O", 0.7662, 0.1542, 0.5009], ["O", 0.6295, 0.7103, 0.6539], ["Mg", 0.9285, 0.3217, 0.2286], ["O", 0.6208, 0.3085, 0.3571], ["O", 0.7955, 0.9193, 0.7087], ["O", 0.2248, 0.6612, 0.0249], ["O", 0.2839, 0.3189, 0.7388], ["Hf", 0.9861, 0.9262, 0.2975], ["Mg", 0.9631, 0.5246, 0.7615], ["O", 0.4203, 0.0176, 0.0451], ["O", 0.3067, 0.6448, 0.3496], ["O", 0.0738, 0.2754, 0.3156], ["Mg", 0.1414, 0.1312, 0.3951], ["O", 0.4261, 0.5224, 0.5833], ["O", 0.7087, 0.4204, 0.5809], ["Mg", 0.6244, 0.8842, 0.6781], ["Mg", 0.7469, 0.8122, 0.3386], ["Mg", 0.3035, 0.7989, 0.6483], ["O", 0.6102, 0.0754, 0.1778], ["O", 0.2085, 0.1298, 0.5566], ["O", 0.0873, 0.1882, 0.7969], ["O", 0.0667, 0.5882, 0.4521]]}, "structure_after_r2scan": {"lattice_angstrom": [[11.458, 0.158, -0.039], [0.158, 11.221, 0.062], [-0.039, 0.062, 10.933]], "sites_fractional": [["O", 0.7352, 0.2254, 0.7416], ["O", 0.5628, 0.3875, 0.8564], ["O", 0.4947, 0.2866, 0.6385], ["O", 0.375, 0.5303, 0.8683], ["Mg", 0.3909, 0.6791, 0.9481], ["Mg", 0.8243, 0.2864, 0.6016], ["Hf", 0.1263, 0.0346, 0.6773], ["Mg", 0.4142, 0.4324, 0.7337], ["O", 0.947, 0.0055, 0.1422], ["Mg", 0.5185, 0.6707, 0.5146], ["O", 0.781, 0.2317, 0.1971], ["Mg", 0.9019, 0.7945, 0.8004], ["Mg", 0.7054, 0.4062, 0.7689], ["O", 0.6579, 0.1401, 0.9554], ["O", 0.9594, 0.382, 0.6265], ["Mg", 0.4357, 0.2462, 0.3019], ["Hf", 0.2629, 0.8273, 0.3794], ["O", 0.8066, 0.7119, 0.9403], ["O", 0.9296, 0.6702, 0.6657], ["Hf", 0.254, 0.2053, 0.8804], ["O", 0.8959, 0.4485, 0.3383], ["Hf", 0.7822, 0.0871, 0.088], ["O", 0.5308, 0.0157, 0.7609], ["Hf", 0.1133, 0.5124, 0.003], ["O", 0.1887, 0.8871, 0.5385], ["O", 0.2661, 0.0387, 0.8031], ["Hf", 0.5407, 0.3985, 0.496], ["Mg", 0.0277, 0.3982, 0.4582], ["O", 0.1847, 0.3836, 0.5349], ["O", 0.0417, 0.6423, 0.8885], ["O", 0.6017, 0.7814, 0.253], ["O", 0.4074, 0.8149, 0.5054], ["O", 0.4998, 0.8043, 0.9828], ["Hf", 0.9612, 0.6214, 0.3028], ["O", 0.2185, 0.6541, 0.5992], ["O", 0.9119, 0.8381, 0.4894], ["O", 0.8963, 0.137, 0.9513], ["O", 0.4464, 0.5601, 0.1057], ["O", 0.4305, 0.219, 0.9137], ["Mg", 0.8309, 0.0785, 0.7991], ["Mg", 0.3226, 0.2584, 0.5667], ["Mg", 0.5737, 0.6105, 0.2191], ["O", 0.1876, 0.91, 0.0382], ["Mg", 0.2957, 0.5933, 0.1817], ["O", 0.0786, 0.4186, 0.85], ["O", 0.3793, 0.3689, 0.4168], ["O", 0.9522, 0.0773, 0.6686], ["O", 0.3841, 0.9054, 0.2667], ["Mg", 0.4077, 0.9383, 0.8745], ["O", 0.8115, 0.6575, 0.4016], ["Mg", 0.1163, 0.3329, 0.6932], ["Hf", 0.5686, 0.1857, 0.7934], ["Mg", 0.9708, 0.2894, 0.9085], ["O", 0.0857, 0.8431, 0.7254], ["O", 0.9665, 0.572, 0.1151], ["O", 0.8041, 0.9873, 0.3247], ["O", 0.6589, 0.9608, 0.49], ["Mg", 0.8738, 0.8316, 0.0539], ["Hf", 0.0617, 0.7415, 0.5601], ["O", 0.5838, 0.549, 0.3916], ["Mg", 0.5189, 0.1558, 0.0586], ["Mg", 0.4945, 0.9393, 0.4192], ["O", 0.7258, 0.9179, 0.0605], ["Hf", 0.8207, 0.5587, 0.0133], ["O", 0.9842, 0.8831, 0.9293], ["O", 0.7004, 0.5133, 0.1348], ["O", 0.2631, 0.3631, 0.011], ["Mg", 0.7533, 0.5013, 0.424], ["O", 0.1648, 0.9728, 0.2916], ["O", 0.1782, 0.475, 0.1986], ["O", 0.0875, 0.7688, 0.3545], ["Mg", 0.0422, 0.0341, 0.9989], ["Hf", 0.6657, 0.1179, 0.3654], ["O", 0.8385, 0.45, 0.8715], ["O", 0.0004, 0.0432, 0.4396], ["Hf", 0.8509, 0.0053, 0.536], ["O", 0.1741, 0.146, 0.0472], ["O", 0.4943, 0.1116, 0.4053], ["O", 0.2874, 0.176, 0.25], ["O", 0.3096, 0.7952, 0.8287], ["Hf", 0.1712, 0.2977, 0.1704], ["Hf", 0.5616, 0.8951, 0.1164], ["Mg", 0.7947, 0.7212, 0.5692], ["Hf", 0.2761, 0.0146, 0.1498], ["Hf", 0.2653, 0.526, 0.4796], ["Hf", 0.4375, 0.4138, 0.9914], ["O", 0.4997, 0.3082, 0.1399], ["O", 0.8955, 0.7788, 0.2236], ["O", 0.0186, 0.3417, 0.0761], ["Mg", 0.6555, 0.3534, 0.1928], ["Hf", 0.1444, 0.7895, 0.9073], ["O", 0.786, 0.1698, 0.4868], ["O", 0.6362, 0.7338, 0.616], ["Mg", 0.9235, 0.3144, 0.2296], ["O", 0.615, 0.3038, 0.36], ["O", 0.7953, 0.9233, 0.7088], ["O", 0.2232, 0.6572, 0.029], ["O", 0.2854, 0.3134, 0.7395], ["Hf", 0.9839, 0.9264, 0.3043], ["Mg", 0.9639, 0.5199, 0.7548], ["O", 0.4225, 0.0155, 0.0472], ["O", 0.306, 0.6515, 0.3454], ["O", 0.0684, 0.2699, 0.3191], ["Mg", 0.1428, 0.1251, 0.3937], ["O", 0.4253, 0.5302, 0.5793], ["O", 0.7041, 0.4266, 0.5831], ["Mg", 0.6292, 0.8997, 0.6664], ["Mg", 0.7529, 0.8161, 0.3276], ["Mg", 0.3031, 0.7934, 0.6524], ["O", 0.6102, 0.0687, 0.1897], ["O", 0.2059, 0.1355, 0.5577], ["O", 0.0921, 0.185, 0.8017], ["O", 0.0664, 0.573, 0.4495]]}, "run_times": ["r²SCAN and HSE06 on the channel's crystal in our DFT code (4 atoms): 11 s on 16 vCPUs (Intel Xeon).", "melt, quench and vibrations of the glass with PET-MAD, 6 runs (113 atoms): 3,678 to 3,972 s each on 4 vCPUs (AMD EPYC).", "r²SCAN relaxation of the glass in our DFT code, 6 runs (113 atoms): 161 to 482 s each on 16 vCPUs (AMD EPYC, Intel Xeon).", "levels of the glass in our DFT code, once with HSE06 and twice with dielectric-dependent PBE0, 6 runs (113 atoms): 420 to 601 s each on 16 vCPUs (AMD EPYC).", "melt and quench of the insulator on the channel with PET-MAD, 10 runs (297 atoms): 685 to 2,329 s each on 16 vCPUs (AMD EPYC, Intel Xeon).", "r²SCAN relaxation of the stack in our DFT code, 10 runs (387 atoms): 509 to 1,130 s each on 16 vCPUs (Intel Xeon)."]}